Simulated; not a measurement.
{"formula": "Fe5RuAl6", "space_group": "P2/m", "property": "Bader charges", "method": {"name": "r²SCAN, with Bader's analysis of the density", "program": "our DFT code", "known_error": "In our tests on over 100 crystals, our DFT code's and VASP's mean charges of an element differed by 0.01 e in the median, and by about 0.3 e at most, in perchlorates, where our DFT code's match a calculation with all the electrons."}, "notes": ["Sites are numbered by element in the order of the structure's list, and are given only where an element's atoms differ by 0.05 e or more.", "A Bader charge is not an oxidation state: in a salt it's usually smaller, and in an alloy it also counts how the atoms share the space.", "Our own script averages the atoms' charges, and gives any maximum of the density on a bond between two like atoms of a non-metal or metalloid to those atoms.", "Electrons between the atoms, as in an electride, count as an atom's unless the density has a maximum there.", "The remaining notes are on the crystal's structure and ground state.", "r²SCAN puts the magnetic metals Cr, Fe and Co too low in energy beside many of their compounds, so one that has been made can seem unstable, most of all where that element is among its competing phases.", "r²SCAN can give a metal moments that are too large, or that the real one lacks, and can choose the wrong order."], "values": {"mean_charges_e": {"Fe": -1.43, "Ru": -3.24, "Al": 1.73}, "charges_of_unlike_sites_e": {"Fe1": -2.12, "Fe2": -1.48, "Fe3": -1.04}, "mean_basin_volumes_Å3": {"Fe": 17.3, "Ru": 25.5, "Al": 6.3}}, "structure": {"cell": {"a": 4.072, "b": 5.957, "c": 6.371, "beta": 104.43}, "sites": [["Fe", "1a", 0, 0, 0], ["Fe", "2m", 0.3596, 0, 0.6479], ["Fe", "2n", 0.3603, 0.5, 0.6492], ["Ru", "1b", 0, 0.5, 0], ["Al", "2j", 0.5, 0.2405, 0], ["Al", "4o", 0.131, 0.2451, 0.3194]], "relaxed_in": "r²SCAN", "starting_structure": "a calculated one from the Alexandria database"}, "ground_state": {"method": "r²SCAN", "program": "our DFT code", "energy_above_hull_meV_per_atom": 81, "magnetic_order": "antiferromagnetic"}, "run_times": {"this_property": ["Our DFT code, r²SCAN single point with Bader charges (24 atoms, 288 k-points, spin-polarised): 82 s on 16 vCPUs (AMD EPYC)."]}}